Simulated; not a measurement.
{"formula": "SnNb2O6", "space_group": "C2/c", "property": "relaxed structure and ground state", "method": {"name": "MS2", "program": "VASP 6.6.1", "in_general": "The crystal is relaxed with density functional theory in VASP, a plane-wave PAW code, using MS2, a meta-GGA functional, with spin. DFT starts from a learned potential's guess (PET-MAD or PET-OMat) where that lies near the starting structure, and from the starting structure too where the guess goes far. A few collinear magnetic orders are tried wherever a moment survives, and the relaxation keeps the starting symmetry unless such an order lowers it. All this is at 0 K, for perfectly ordered crystals, without zero-point energy, spin–orbit coupling, a Hubbard U or long-range dispersion forces. VASP gives the energies, forces and stresses, and our own optimiser moves the atoms and the cell, with the stress corrected for the finite cutoff. In our tests, runs on one structure settled in states up to 0.17 eV per atom apart, and volumes were up to 8% too small."}, "structure": {"cell": {"a": 17.137, "b": 4.879, "c": 5.579, "beta": 91.47}, "sites": [["Sn", "4e", 0, 0.2321, 0.25], ["Nb", "8f", 0.1697, 0.2399, 0.6741], ["O", "8f", 0.0729, 0.0779, 0.5902], ["O", "8f", 0.1427, 0.4623, 0.9246], ["O", "8f", 0.2196, 0.0603, 0.3516]], "relaxed_in": "MS2", "starting_structure": "a measured one from the Crystallography Open Database", "before_relaxation": {"space_group": "C2/c", "cell": {"a": 17.093, "b": 4.877, "c": 5.558, "beta": 90.85}, "sites": [["Sn", "4e", 0, 0.2405, 0.25], ["Nb", "8f", 0.1699, 0.2419, 0.6723], ["O", "8f", 0.0731, 0.0799, 0.5987], ["O", "8f", 0.1426, 0.4581, 0.9308], ["O", "8f", 0.2192, 0.0632, 0.3527]]}}, "values": {"volume_Å3_per_atom": 12.95, "density_g_per_cm3": 5.71, "formation_energy_eV_per_atom": -2.423, "band_gap_eV": 1.76, "least_direct_gap_eV": 1.88, "magnetic_order": "none"}, "measured": ["Measured at an unlisted temperature: a = 17.093 Å, b = 4.877 Å, c = 5.558 Å and β = 90.85° (Ercit and Černý, The Canadian Mineralogist 26, 899, 1988; COD 9004194). The relaxed volume is 0.7% larger. In the measured cell, the relaxed fractional coordinates put every atom within 0.05 Å of its measured place."], "notes_on_the_results": {"notes": ["Relaxed SnNb₂O₆: space group C2/c, 18 atoms in the primitive cell, 12.95 Å³ per atom, 5.71 g/cm³", "Neighbours: Sn has 4 O (2 at 2.17 and 2 at 2.37 Å) [SnO₄, all to one side, with angles of 75, 79, 92 and 143°]. Nb has 6 O at 1.84 to 2.19 Å [NbO₆ octahedron, uneven bonds, angles 76 to 102°]. O1 has 1 Nb at 1.88 Å and 2 Sn at 2.17 and 2.37 Å. O2 has 2 Nb at 1.84 and 2.06 Å (151° apart). O3 has 3 Nb (1 at 1.95, 1 at 2.14 and 1 at 2.19 Å). The shortest Nb–Nb distance is 3.41 Å, Sn–Sn 3.59 Å and Sn–Nb 3.70 Å.", "Formation energy: −2.423 eV per atom, from white Sn (space group I4_1/amd; MS2 puts this form 43 meV per atom lower than grey Sn), bcc Nb (space group Im-3m) and O₂ molecules.", "Magnetism: no moments survive from a start with parallel spins.", "Band gap (MS2): 1.76 eV, indirect, from the zone-boundary point k = (1, 0, 0) to a point near k = (0.97, 0.27, −0.15). The least direct gap is 1.88 eV, at a point near k = (0.98, 0.19, 0.06). Here k is in the reciprocal axes of the conventional cell."]}, "run_times": {"this_calculation": ["VASP, MS2 single point (18 atoms, 25 k-points, spin-polarised, light settings): 6.1 min on 4 vCPUs (AMD EPYC).", "VASP, MS2 single point (18 atoms, 100 k-points): 6.5 min on 16 vCPUs (AMD EPYC).", "The learned potential PET-OMat, finite-difference Hessian to precondition DFT's relaxation (18 atoms): 9 s on 4 vCPUs (Intel Xeon).", "VASP, MS2 relaxation (18 atoms, 25 k-points, 4 steps): 5.3 min on 16 vCPUs (AMD EPYC).", "VASP, MS2 single point with band energies (18 atoms, 36 k-points, bands at 147 k-points): 13 min on 16 vCPUs (Intel Xeon).", "Together these used 7.1 vCPU-hours."]}}